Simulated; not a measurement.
{"title": "Electromigration: the electrons' wind on dissolved Si as it jumps into a vacancy of Ta", "method": "Plane-wave PAW DFT, at 570 eV with a Fermi–Dirac smearing of 0.1 eV and no spin–orbit coupling, in a cell of 64 sites at the cold lattice. r²SCAN relaxed this named jump's ends, from shaken starts, and its path, by a nudged elastic band of five images, and searched its start and top for lower electronic states. Other routes through the crystal weren't searched here. On a spline through that band, and with no further relaxation, 11 images (half of them by symmetry) gave self-consistent Hamiltonians on 5×5×5 k-points, which the program projected on s, p and d orbitals on 2×2×2. The highest energy is that of a parabola through the top three. The wind is from our own script, and not from that program. It sets each Hamiltonian into the infinite crystal, solves for the scattered waves at the Fermi level (broadened by 0.06 eV) to all orders, fills them as a current would with one relaxation time for all, and sums their work on the atom and its yielding neighbours. Between images it interpolates the Hamiltonians by a cubic, and takes more points of that wherever the force peaks. PBEsol, RPBE and LAK take the same path, scaled to each one's own volume of the crystal, and start from the same spin state. This is a jump in the bulk, whereas atoms in a thin line mostly move along its boundaries and faces. LAK's energies aren't given.", "our tests": "From cells of 64 sites to ones of 108 or 125, r²SCAN's K changed by 1 to 11% for the own atoms of Al, Cu and Mo, by 9 µΩ·cm (over half of a value near zero) for Rh's, and by 40% for Ni in NiAl. From about 100 sites to twice as many, it changed by 7% for that jump and by 4% for one of Al in CuAl2. Twice as many images changed it by 2% or less for Mn in Cu and Nb in Al3Nb, by 3 and 12 µΩ·cm (17% and nearly all, of values near zero) for Ir in IrAl and Rh in RhSi, and by 6 to 48% for Co in Cu, Rh, Ir, W and Co2Si, whose electronic state seems to switch on the way. A band of 11 images changed it by at most 5% in five crooked jumps, and twice the broadening raised Mo's by 11%. On unrelaxed jumps in PBEsol, a rough second route through the program's own linear response gave the force at the top within about 15% in Cu and Al and 35% in Mo. The single relaxation time is untested, and matters most where electrons and holes nearly cancel.", "lab check": "This method missed its lab check. Against 14 firmly measured effective charges times resistivities, nearly all in noble or simple metals, the main method had the wrong sign in 1 (sodium, whose cold cell distorted), and erred by a factor of 1.7 on average, with a wrong sign counted as tenfold. Against 14 less certain ones it had the wrong sign in 4, and the factor was 3.3. In transition metals its sign was wrong in 3 of 4. Most measurements include the direct force, and laboratories differ severalfold. We found none for Ru, Mo, Rh, Ir, W or a compound.", "host": {"formula": "Ta", "structure": "bcc", "space group": "Im-3m (229)", "a, b and c in r²SCAN, Å": [3.305, 3.305, 3.305]}, "jump": {"sites": "from the Ta site to another", "length, Å": 2.86, "in units of a, b and c": [0.5, 0.5, 0.5]}, "result": {"about": "K is the current's work over the whole jump, divided by the jump's length, the charge e and the current density. It's negative where the atom is pushed along the electrons' flow, towards the anode, and K over the metal's resistivity is the wind's part of this jump's effective charge Z*. The field's direct force isn't in it. An element's measured Z* combines all the jumps that carry it through the crystal, and a solute's also has the flow of vacancies around it.", "the wind's coefficient K, in µΩ·cm, for a current along the jump": {"r²SCAN": 103, "PBEsol": 103, "RPBE": 106, "LAK": 94}, "K with the Fermi level 0.05 eV lower and higher, in r²SCAN": [99, 106], "direction": "As calculated, with the current along the jump, the wind pushes it against the electrons' flow in each method, and their range is 12% of their mean. K's real sign may be the opposite, since this method often had the wrong sign against the few, uncertain measurements in transition metals.", "the size of its mean force at 10 MA/cm², in r²SCAN, eV/µm": 0.1, "the highest energy over the start, with no current, eV": {"r²SCAN": 0.56, "PBEsol": 0.49, "RPBE": 0.4}, "rates": {"about": "The common logarithm of (kT/h) exp(−E/kT), per second, for this jump once the vacancy is there, with the highest energy as E. The prefactor is assumed, so it may be a power of ten or two off. In our tests, larger cells changed such barriers by up to 7%, or by up to about 2.5 powers of ten at 105 °C.", "105 °C": {"r²SCAN": 5.4, "PBEsol": 6.4, "RPBE": 7.6}, "400 °C": {"r²SCAN": 9.0, "PBEsol": 9.5, "RPBE": 10.2}}}, "along the path, in r²SCAN": {"the atom's progress along the jump at each image, Å": [-0.03, 0.25, 0.54, 0.84, 1.14, 1.43, 1.73, 2.03, 2.33, 2.62, 2.89], "energy at each image, eV": [0.0, 0.05, 0.17, 0.34, 0.5, 0.56, 0.5, 0.34, 0.17, 0.05, 0.0], "K in each stretch between images, µΩ·cm": [328, 215, 70, -21, -69, -69, -21, 70, 215, 327], "its nearest atoms in r²SCAN, Å": {"at the start": ["3 Ta at 2.81", "3 Ta at 2.86", "1 Ta at 2.88", "1 Ta at 3.21", "2 Ta at 3.22", "1 Ta at 3.28", "2 Ta at 3.29"], "at the top": ["6 Ta at 2.72"]}, "the whole defect's resistivity, µΩ·cm per at.%": {"by our script, with Ziman's formula, along the jump": {"at the start": 10.6, "at the middle image": 9.45}, "at the start, as a mean over directions": {"by that formula": 10.6, "by the program's own solver, in r²SCAN": 10.3}}}, "series": ["The electrons' wind on dissolved Si in conductors for wiring", "The electrons' wind on atoms that jump 2.86 Å into a vacancy of Ta"], "structures, in r²SCAN": {"crystal": {"primitive vectors, Å": [[-1.6527, 1.6527, 1.6527], [1.6527, -1.6527, 1.6527], [1.6527, 1.6527, -1.6527]], "atoms, Å": ["Ta 0 0 0"], "supercell, in primitive vectors": [[4, 0, 0], [0, 4, 0], [0, 0, 4]]}, "the jump's two sites, Å": [[0.0, 0.0, 0.0], [1.6527, 1.6527, 1.6527]], "the atom and its nearest at the start, from its first site": ["Si -0.017 -0.015 -0.018", "Ta -1.619 -1.618 1.638", "Ta -1.622 1.641 -1.621", "Ta 1.64 -1.619 -1.619", "Ta 1.618 1.614 -1.704", "Ta -1.709 1.614 1.615", "Ta 1.618 -1.704 1.616", "Ta -1.681 -1.684 -1.681", "Ta 0.11 3.189 0.11", "Ta 0.111 0.113 3.192", "Ta 3.198 0.109 0.108", "Ta -0.024 -0.024 -3.3", "Ta -3.304 -0.025 -0.026", "Ta -0.023 -3.302 -0.023", "Ta 0.051 3.245 3.244", "Ta 3.246 0.055 3.246", "Ta 3.249 3.247 0.048", "Ta -3.302 -0.002 -3.302", "Ta -0.001 -3.302 -3.301", "Ta -3.301 -3.302 0.003"], "the atom and its nearest at the top, from its first site": ["Si 0.826 0.826 0.826", "Ta 1.606 1.605 -1.658", "Ta 0.046 0.048 3.311", "Ta 1.61 -1.658 1.61", "Ta 0.042 3.31 0.043", "Ta 3.313 0.045 0.045", "Ta -1.66 1.608 1.608", "Ta 1.564 -1.576 -1.576", "Ta -1.577 1.562 -1.576", "Ta 3.229 0.09 3.229", "Ta 0.089 3.228 3.229", "Ta -1.577 -1.577 1.567", "Ta 3.23 3.23 0.086", "Ta 3.253 3.253 3.251", "Ta -1.6 -1.601 -1.598", "Ta 1.652 5.039 1.652", "Ta 0.001 -3.386 0.001", "Ta -3.388 -0.001 0", "Ta 5.041 1.654 1.653", "Ta 1.654 1.654 5.042", "Ta -0.001 -0.002 -3.389"]}, "run_times": ["r²SCAN relaxation of the perfect crystal (1 atoms): 8 s on 8 vCPUs (AMD EPYC).", "r²SCAN relaxations and nudged elastic band in the DFT code, in which at least one calculation stopped for want of memory (63 atoms): 2,927 s on 16 vCPUs (AMD EPYC).", "r²SCAN relaxations and nudged elastic band in the DFT code (63 atoms): 188 s on one H100.", "r²SCAN single points along a jump, with their models in local orbitals, in the DFT code (63 atoms): 2,085 s on 16 vCPUs (Intel Xeon).", "PBEsol stresses of the perfect crystal, for its volume, in the DFT code (1 atoms): 8 s on 8 vCPUs (AMD EPYC).", "PBEsol single points along a jump, with their models in local orbitals, in the DFT code (63 atoms): 994 s on 16 vCPUs (AMD EPYC).", "RPBE stresses of the perfect crystal, for its volume, in the DFT code (1 atoms): 8 s on 8 vCPUs (AMD EPYC).", "RPBE single points along a jump, with their models in local orbitals, in the DFT code (63 atoms): 2,126 s on 16 vCPUs (Intel Xeon).", "LAK stresses of the perfect crystal, for its volume, in the DFT code (1 atoms): 8 s on 8 vCPUs (AMD EPYC).", "LAK single points along a jump, with their models in local orbitals, in the DFT code (63 atoms): 1,446 s on 16 vCPUs (AMD EPYC).", "r²SCAN residual resistivity in the DFT code (63 atoms): 307 s on 16 vCPUs (Intel Xeon Platinum 8488C)."]}